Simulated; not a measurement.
{"formula": "CaMnRuO6", "space_group": "P312", "property": "lattice thermal conductivity", "of": {"temperature_K": 600}, "method": {"name": "the phonons' Boltzmann equation with three-phonon, four-phonon and isotope scattering but none by electrons or spins, and wave-like tunnelling between branches, on forces from r²SCAN+U", "program": "The DFT code, phono3py 4.13 and FourPhonon 1.3, with our own scripts for the force constants", "known_error": "In our test on six metals, against the lattice's part in published calculations that have the electrons' scattering, three came within 15% and three were about 2 to 4 times too high, and four carbides and nitrides that we checked for their high values were 4 to 9 times too high."}, "notes": ["The crystal is taken as perfectly ordered, and any mixing of its elements on one kind of site, as in a solid solution, would usually lower the conductivity, and greatly if their masses differ widely.", "The conductivity is a mean over directions, for the perfect lattice as it is at 0 K, whether or not that survives to this temperature.", "The force constants were fitted to the forces in 158 randomly displaced supercells, without the long-range forces of Born charges, which need a gap.", "The forces are those of the ferrimagnetic state that was calculated, at 0 K. Heat that the spins carry is left out, and so is their scattering of phonons. That scattering would lower the lattice's part, above all where the spins are disordered.", "The strongest bonds set the cubic forces' share, which says little of a loosely held atom.", "The carriers' medians are weighted by the heat that each mode carries, and that of the free path needn't be the product of the other two. These medians follow whichever modes still carry the heat, so more scattering can raise them.", "Branches are counted from the lowest at each wavevector.", "The phonons' mesh has 1,331 wavevectors, and a listed mode's share of the heat is that of all its equivalent wavevectors together. The modes nearest Γ also stand for the longer waves that the mesh misses, so their shares, and those of the lowest frequencies, depend on the mesh.", "Tunnelling between branches is in the conductivity, and is left out of the shares of the heat and of the medians.", "The heat capacity and the diffusivity too are the vibrations' alone.", "The supercells' electrons are smeared by 0.2 eV, which weakens any anomaly that comes from the Fermi surface.", "Wavevectors q are in the reciprocal axes of the conventional cell.", "The remaining notes are on the crystal's structure and ground state.", "r²SCAN+U can choose the wrong magnetic order, or give one to a crystal that really has none."], "caution": "Some of these results are doubtful; see the notes after them.", "values": {"conductivity_W_per_m_K": 2.8, "conductivity_by_axis_W_per_m_K": {"a": 3.3, "b": 3.3, "c": 1.7}, "isotopically_pure_conductivity_W_per_m_K": 2.8, "conductivity_in_100_nm_grains_W_per_m_K": 2.4, "conductivity_by_axis_within_one_100_nm_grain_W_per_m_K": {"a": 2.8, "b": 2.8, "c": 1.4}, "frequency_below_which_heat_is_carried_in_100_nm_grains_cm-1": {"50%": 84, "90%": 226}, "percent_of_heat_by_the_lowest_three_branches_in_100_nm_grains": 81, "lattice_thermal_diffusivity_mm2_per_s": 0.87, "isochoric_heat_capacity_MJ_per_m3_K": 3.16, "heat_carriers": {"median_free_path_nm": 9.4, "median_speed_km_per_s": 3.1, "median_lifetime_ps": 2.6, "percent_of_heat_capacity_that_carries_half_the_heat": 0.94}, "frequency_below_which_heat_is_carried_cm-1": {"50%": 75, "90%": 197}, "percent_of_heat_by_frequency_cm-1": {"0 to 50": 20, "50 to 100": 47, "100 to 150": 18, "150 to 200": 5, "200 to 250": 2, "250 to 300": 2, "300 to 350": 2, "over 350": 4}, "percent_of_heat_by_branch": {"1": 23, "2": 23, "3": 38, "4": 2, "5": 2, "6": 2, "7 to 27": 10}, "modes_that_carry_the_most_heat": [{"branch": 3, "at": "q = (1/11, 0, 0)", "equivalent_wavevectors": 6, "frequency_cm-1": 52, "speed_km_per_s": 7.3, "lifetime_ps": 13, "percent_of_heat": 9.6}, {"branch": 3, "at": "q = (1/11, 0, 1/11)", "equivalent_wavevectors": 12, "frequency_cm-1": 59, "speed_km_per_s": 6.7, "lifetime_ps": 4.7, "percent_of_heat": 4.8}, {"branch": 2, "at": "q = (1/11, 0, 1/11)", "equivalent_wavevectors": 12, "frequency_cm-1": 31, "speed_km_per_s": 3.8, "lifetime_ps": 11, "percent_of_heat": 3.6}, {"branch": 1, "at": "q = (1/11, 0, 1/11)", "equivalent_wavevectors": 12, "frequency_cm-1": 30, "speed_km_per_s": 3.2, "lifetime_ps": 14, "percent_of_heat": 3.5}, {"branch": 2, "at": "q = (1/11, 0, 0)", "equivalent_wavevectors": 6, "frequency_cm-1": 28, "speed_km_per_s": 4.0, "lifetime_ps": 11, "percent_of_heat": 2.5}, {"branch": 3, "at": "q = (0, 0, 1/11)", "equivalent_wavevectors": 2, "frequency_cm-1": 31, "speed_km_per_s": 4.9, "lifetime_ps": 21, "percent_of_heat": 2.2}, {"branch": 3, "at": "q = (2/11, 0, 1/11)", "equivalent_wavevectors": 12, "frequency_cm-1": 103, "speed_km_per_s": 6.3, "lifetime_ps": 2.5, "percent_of_heat": 1.8}, {"branch": 3, "at": "q = (1/11, 1/11, 0)", "equivalent_wavevectors": 6, "frequency_cm-1": 87, "speed_km_per_s": 6.8, "lifetime_ps": 3.5, "percent_of_heat": 1.7}], "heat_capacity_weighted_anharmonic_linewidth_percent_of_frequency": 4.9, "cubic_forces_at_classical_thermal_displacements_percent_of_harmonic": 23, "four_phonon_percent_of_heat_carrying_phonons_scattering": 7, "tunnelling_percent_of_conductivity": 17}, "structure": {"cell": {"a": 5.021, "c": 4.993}, "sites": [["Ca", "1a", 0, 0, 0], ["Mn", "1d", "1/3", "2/3", 0.5], ["Ru", "1f", "2/3", "1/3", 0.5], ["O", "6l", 0.0036, 0.3747, 0.7088]], "relaxed_in": "r²SCAN+U (U = 1.7 eV on Mn)", "starting_structure": "a calculated one from the Alexandria database"}, "ground_state": {"method": "r²SCAN+U", "program": "dft", "energy_above_hull_meV_per_atom": 35, "magnetic_order": "ferrimagnetic", "kind_of_order_is_decided_in_this_method": false}, "notes_on_the_results": {"notes": ["In r²SCAN+U the crystal has no gap, or one of under 0.1 eV. Heat that electrons carry, which is most of a good metal's, is left out, and so is their scattering of phonons. In our test, InAs, InSb and black phosphorus, whose calculated gaps are under 0.1 eV, came within 13% of their measured conductivities. Cu, TiC and θ-TaN came within 15% of the lattice's part in published calculations that have that scattering, but W was 4 times as high. Al was about 2 to 3.5 times as high as published even without it. TiN, HfN, TaC and NbC, which were checked for their high values, were 4 to 9 times as high as published lattice parts.", "The conductivity would be 7% higher without four-phonon scattering, and unchanged in the relaxation-time approximation.", "Our own correction for the longest sound waves, which phono3py's mesh samples poorly, gives 10% of the conductivity.", "The grains' walls are taken to scatter every phonon. The conductivity in grains includes 0.47 W/(m K) of tunnelling, which was calculated again with the walls' scattering added to the modes' widths. The values by axis within one grain include tunnelling.", "Tunnelling isn't calculated again for the mean values without four-phonon scattering and with one isotope of each element, but is held at 0.47 W/(m K).", "By the fitted force constants, the lowest optical mode at Γ is 165 cm⁻¹, with 40% of its kinetic energy on O, 24% on Ca, 21% on Mn and 15% on Ru; and the lowest mode of the waves that double the cell, at L, is 58 cm⁻¹, moving the atoms mostly perpendicular to c, with 39% of its kinetic energy on Ru, 25% on O, 20% on Ca and 17% on Mn. A mode can be low because its atoms are heavy, so these shares needn't show which atom is held most loosely.", "At 600 K its phonons are strongly damped. Heat then also shifts their frequencies, which is left out, and can change the value by a third or more.", "A separate calculation of its harmonic spectrum, by frozen waves, found no imaginary mode at its own wavevectors.", "The remaining notes are on the crystal's structure and ground state.", "The magnetic order is undecided, since the lowest states are too close to rank with confidence.", "The Ru ions lie on a symmetry axis and, by a rough count from the net moment, may have their d level partly filled. Uniform strains that split it led to no clearly lower state, but no run started from a Jahn–Teller distortion that alternates from ion to ion. So r²SCAN+U could have missed a gap that needs such a distortion, or an order of the orbitals or charges.", "The crystal comes out as a metal with its U, which suits insulators: a U favours moments, and an order of charges or orbitals that would open a gap can be missed.", "The ground state leaves out spin–orbit coupling, which is strong on Ru, and can change or remove the moments, and with them the order and any gap."]}, "run_times": {"this_property": ["Drawing of randomly displaced supercells: 1 s on 4 vCPUs (Intel Xeon).", "r²SCAN+U single point, 162 runs (spin-polarised): from 14 s (27 atoms, 50 k-points) to 2.1 min (45 atoms, 40 k-points) on 16 vCPUs, summing to 2.2 h.", "phono3py and FourPhonon, phonon Boltzmann transport with three-phonon scattering and randomly sampled four-phonon processes, after a fit of force constants to given forces (9 atoms, 1,331 three-phonon q-points): 5.8 min on 16 vCPUs (AMD EPYC).", "Together these used 36 vCPU-hours."]}}